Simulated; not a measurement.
{"formula": "Sr6SnO8", "space_group": "Fm-3m", "property": "infrared spectrum", "method": {"name": "r²SCAN, from the harmonic vibrations at Γ and the Born charges", "program": "dft", "known_error": "In our tests of r²SCAN on 200 measured infrared and Raman lines of 41 crystals, half of the frequencies were within 1.6% and nine in ten within 7%, soft ones worst, but no intensity was compared with a measurement."}, "notes": ["By symmetry, the optical modes are A1g + Eg + 2T2g, seen in Raman spectra alone; 6T1u, seen in infrared spectra alone; and A2u + Eu + T1g + 3T2u, seen in neither.", "The lines are at their harmonic, transverse frequencies. Stability away from Γ wasn't calculated. Only some are described one by one, mostly the strongest. Intensities are areas, averaged over directions and for a mole of the formula as it's written. A relative one has the largest as 100, and is null where symmetry forbids the line. Only the main shares of the kinetic energy are given. A line with no motion named may still stretch bonds.", "The values leave out spin–orbit coupling.", "The remaining notes are on the crystal's structure and ground state.", "The gap in r²SCAN is typically 20 to 30% too narrow, by our tests."], "values": {"infrared_active_lines": 6, "strongest_line_cm-1": 277, "its_intensity_km_per_mol": 4143, "total_intensity_km_per_mol": 8988, "highest_polar_longitudinal_frequency_cm-1": 509, "lines": [{"frequency_cm-1": 74, "symmetry": "T2u", "relative_intensity": null, "raman_active": false, "kinetic_energy": "Sr 99%"}, {"frequency_cm-1": 130, "symmetry": "T1u", "relative_intensity": 4, "raman_active": false, "kinetic_energy": "Sr 46%, Sn 45%"}, {"frequency_cm-1": 178, "symmetry": "T1u", "relative_intensity": 5, "raman_active": false, "kinetic_energy": "Sr 96%"}, {"frequency_cm-1": 208, "symmetry": "T1u", "relative_intensity": 44, "raman_active": false, "kinetic_energy": "Sr 75%, O 17%"}, {"frequency_cm-1": 277, "symmetry": "T1u", "relative_intensity": 100, "raman_active": false, "kinetic_energy": "O 88%"}, {"frequency_cm-1": 335, "symmetry": "T1u", "relative_intensity": 58, "raman_active": false, "kinetic_energy": "O 68%, Sn 26%"}, {"frequency_cm-1": 409, "symmetry": "T1u", "relative_intensity": 6, "raman_active": false, "kinetic_energy": "O 97%", "motion": "stretches Sn–O antisymmetrically"}, {"frequency_cm-1": 505, "symmetry": "A1g", "relative_intensity": null, "raman_active": true, "kinetic_energy": "O 100%", "motion": "stretches Sn–O symmetrically"}], "all_absorbing_lines_cm-1": [130, 178, 208, 277, 335, 409], "their_relative_intensities": [4, 5, 44, 100, 58, 6]}, "structure": {"cell": {"a": 10.135}, "sites": [["Sr", "24d", 0, 0.25, 0.25], ["Sn", "4a", 0, 0, 0], ["O", "8c", 0.25, 0.25, 0.25], ["O", "24e", 0.2105, 0, 0]], "relaxed_in": "r²SCAN", "starting_structure": "a calculated one, made by putting other elements into a structure from the Materials Project or the Crystallography Open Database and relaxing it with the learned potential PET-OMat"}, "ground_state": {"method": "r²SCAN", "program": "dft", "energy_above_hull_meV_per_atom": 31, "magnetic_order": "none"}, "notes_on_the_results": {"notes": ["The Born charges, as means over directions and each element's atoms, are 2.40 for Sr, 3.63 for Sn and −2.26 for O. A flat surface's strongest phonon polariton, at which the permittivity is −1, lies at 471 cm⁻¹."]}, "run_times": {"this_property": ["r²SCAN DFPT Γ-point phonons, permittivity and Born charges with their ground state (15 atoms, 4×4×4 k-mesh, 4×4×4 k-mesh for the field's response in a reduced basis): 4.0 min on 16 vCPUs (Intel Xeon)."]}}